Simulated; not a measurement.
{"material": "Zr₆FeAl₂ on 6H-SiC(000-1)", "family": "contacts to silicon carbide", "design": {"semiconductor": "6H-SiC", "face": "(000-1)", "contact": "Zr6FeAl2"}, "name": "Zr₆FeAl₂ on 6H-SiC(000-1)", "semiconductor": "6H-SiC", "semiconductor_face": "(000-1)", "contact": "Zr6FeAl2", "contact_structure": "relaxed from COD 8104156", "contact_space_group": "P-62m", "spin": "none, so any magnetic order is left out", "terminating_element": null, "segregated_element": null, "method": "Periodic cells of alternating semiconductor and contact, each with two interfaces and its own orientation of the contact, which takes the strain. The learned potential PET-MAD chose each cell's endings and arrangement. Our DFT code then relaxed all but the semiconductor's middle in r²SCAN (PAW, 480 eV). A barrier joins r²SCAN's Fermi level to the bulk's HSE06 band edges through the electrostatic potential in that middle, with spin–orbit coupling in the valence edge. It is the named face's, and the interface energy is the mean of that face's and the opposite one's. The interface energy is against the bulk semiconductor and the strained contact, whose strain energy is the learned potential's, at the chemical potentials given, which are in the middle of any range that is left free, and against the pure element for any added atoms. That with no reservoir has each cell at the potentials that favour it least, of those that the two crystals allow. A relaxation has settled once its forces are under 0.12 eV/Å and the next step promises under 0.03 eV, or once they are under 0.35 eV/Å and two steps have gained under 0.03 eV.", "check_against_measurements": {"summary": "This method failed its comparison with measurements on such contacts. Against 8 published barriers of cleanly laid or reacted contacts on bare 6H-SiC, it was 0.39 eV off (root mean square), and 0.18 eV too high on average. Seven more, on oxygen-covered 3C-SiC, were 0.71 eV too low. Over all 15, the difference between two contacts was 0.51 eV off, which is worse than the 0.41 eV of predicting none, and had the right sign in only 12 of 23 pairs that differ by 0.2 eV or more. Most compounds, and interface energies, are unchecked. The calculated gaps are 0.11 to 0.14 eV under the measured ones in Hara's thesis (Kyoto University). So these values are this method's, and aren't known to be a real contact's.", "properties": {}}, "notes": ["with one cell, the barrier is that of the arrangement found, and another search could give a different one", "on this polar face the barrier is rough, as the potential's slope in the semiconductor's middle is followed in a straight line to the face", "every interface is clean and at 0 K; the search lets the outer 3 to 4 Å of each crystal mix, which for a reactive metal can take up most or all of the contact, as that may be only 11 Å thick", "the search is short and can miss the lowest arrangement, and the barriers have no image lowering or band bending", "the k-mesh is shifted to leave out the zone's centre, so states at a band's very edge aren't sampled; a negative barrier means that the Fermi level lies in the band, and its size is rough", "VASP supplied the band edges' small steps from the k-mesh to the true extrema, and the spin–orbit shift", "the search could add or remove outer atoms, so the element that meets the contact needn't be the one that usually ends this face"], "electron_barrier_eV": 1.94, "hole_barrier_eV": 0.97, "hse06_band_gap_eV": 2.91, "interface_energy_J_per_m2": 1.5, "interface_energy_with_no_reservoir_J_per_m2": 1.98, "values_are": "means over the cells", "cells_without_a_result": 0, "barrier_standard_error_eV": 0.27, "barrier_standard_error_is": "from the 0.27 eV by which such a contact's cells usually scatter", "chemical_potentials_against_the_elements_eV": {"Si": -0.36, "C": -0.36, "Zr": -0.14, "Fe": -0.82, "Al": -0.41}, "cells": [{"contact_face": "(0001)", "contact_strains_percent": [2.4, 2.4], "area_angstrom2": 57.4, "formula": "C56Al8Fe5Si61Zr24", "electron_barrier_eV": 1.94, "hole_barrier_eV": 0.97, "interface_energy_J_per_m2": 1.5, "rough_electron_barrier_at_the_opposite_face_eV": 0.73, "k_mesh": [4, 4, 1], "largest_force_eV_per_angstrom": 0.119, "relaxation_settled": true, "thickest_mixed_layer_angstrom": 0.0, "contact_atoms": 37, "contact_atoms_over_3.6_angstrom_from_the_semiconductors": 22, "structure_from_the_learned_potential": {"lattice_angstrom": [[6.153, 5.329, 0.0], [-7.692, 2.664, 0.0], [3.187, 1.135, 34.805]], "species": ["Zr", "Al", "Zr", "Zr", "Al", "Fe", "Zr", "Zr", "Zr", "Al", "Al", "Zr", "Zr", "Zr", "Fe", "Si", "Si", "Si", "Si", "Si", "Si", "Si", "C", "C", "C", "C", "C", "C", "C", "Si", "Si", "Si", "Si", "Si", "Si", "Si", "C", "C", "C", "C", "C", "C", "C", "Si", "Si", "Si", "Si", "Si", "Si", "Si", "C", "C", "C", "C", "C", "C", "C", "Si", "Si", "Si", "Si", "Si", "Si", "Si", "C", "C", "C", "C", "C", "C", "C", "Si", "Si", "Si", "Si", "Si", "Si", "Si", "C", "C", "C", "C", "C", "C", "C", "Si", "Si", "Si", "Si", "Si", "Si", "Si", "C", "C", "C", "C", "C", "C", "C", "Si", "Si", "Si", "Si", "Si", "Si", "Si", "C", "C", "C", "C", "C", "C", "C", "Si", "Si", "Si", "Si", "Si", "Si", "Si", "C", "C", "C", "C", "C", "C", "C", "Si", "Si", "Si", "Si", "Si", "Zr", "Zr", "Zr", "Fe", "Zr", "Zr", "Al", "Al", "Zr", "Fe", "Zr", "Zr", "Zr", "Zr", "Zr", "Zr", "Al", "Al", "Fe", "Zr", "Zr", "Zr"], "cartesian_positions_angstrom": [[-1.898, 6.71, -15.904], [-6.169, 3.819, -15.956], [0.35, 4.054, -15.892], [-3.073, 3.367, -15.889], [3.057, 5.651, -15.819], [-1.547, 4.689, -14.355], [3.11, 3.126, -14.323], [-0.851, 1.526, -14.216], [0.786, 6.891, -14.183], [3.023, 5.649, -12.801], [-6.064, 3.959, -12.705], [-1.914, 6.453, -12.595], [0.259, 3.91, -12.573], [-3.091, 3.514, -12.543], [3.085, 3.421, -11.805], [0.032, 7.101, -10.498], [-0.01, 1.766, -10.482], [-1.539, 4.471, -10.407], [-3.068, 1.734, -10.389], [-4.648, 4.419, -10.31], [1.612, 4.468, -10.306], [4.545, 4.466, -10.293], [0.014, 3.561, -9.83], [-1.539, 6.254, -9.816], [-3.068, 3.536, -9.808], [-6.184, 3.528, -9.767], [1.539, 6.238, -9.742], [-1.528, 0.91, -9.744], [3.077, 3.525, -9.653], [0.005, 3.554, -7.899], [-1.535, 6.23, -7.893], [-3.072, 3.548, -7.884], [-6.169, 3.546, -7.87], [1.537, 6.23, -7.86], [-1.533, 0.896, -7.857], [3.076, 3.543, -7.808], [-0.004, 5.33, -7.274], [-1.532, 2.674, -7.266], [-4.615, 2.676, -7.257], [-3.06, 5.322, -7.257], [-1.542, 7.99, -7.246], [1.524, 2.659, -7.247], [3.077, 5.337, -7.245], [-4.614, 2.669, -5.352], [-3.068, 5.325, -5.35], [-1.536, 2.669, -5.354], [-0.001, 5.328, -5.359], [0.0, -0.003, -5.346], [1.532, 2.663, -5.346], [3.077, 5.334, -5.346], [-6.154, 3.552, -4.723], [3.079, 3.551, -4.728], [-3.075, 3.551, -4.725], [-1.536, 6.215, -4.723], [-1.536, 0.891, -4.725], [-0.001, 3.556, -4.724], [1.536, 6.218, -4.728], [-6.153, 3.553, -2.831], [3.077, 3.553, -2.831], [-3.077, 3.553, -2.831], [-1.538, 6.217, -2.831], [-1.538, 0.888, -2.831], [0.0, 3.553, -2.831], [1.538, 6.217, -2.831], [0.0, 1.776, -2.204], [1.538, 4.441, -2.204], [-4.615, 4.441, -2.204], [4.615, 4.441, -2.204], [-3.077, 1.776, -2.204], [-1.538, 4.441, -2.204], [0.0, 7.105, -2.204], [0.0, 1.776, -0.317], [1.538, 4.441, -0.317], [-4.615, 4.441, -0.317], [4.615, 4.441, -0.317], [-3.077, 1.776, -0.317], [-1.538, 4.441, -0.317], [0.0, 7.105, -0.317], [-4.615, 2.664, 0.307], [-3.077, 5.329, 0.307], [-1.538, 2.664, 0.307], [0.0, 5.329, 0.307], [0.0, 0.0, 0.307], [1.538, 2.664, 0.307], [3.077, 5.329, 0.307], [-4.615, 2.664, 2.2], [-3.077, 5.329, 2.2], [-1.538, 2.664, 2.2], [0.0, 5.329, 2.2], [0.0, 0.0, 2.2], [1.538, 2.664, 2.2], [3.077, 5.329, 2.2], [0.0, 1.776, 2.831], [1.538, 4.441, 2.831], [-4.615, 4.441, 2.831], [4.615, 4.441, 2.831], [-3.077, 1.776, 2.831], [-1.538, 4.441, 2.831], [0.0, 7.105, 2.831], [0.008, 1.78, 4.716], [1.534, 4.433, 4.726], [-4.614, 4.437, 4.723], [4.615, 4.433, 4.724], [-3.082, 1.779, 4.713], [-1.535, 4.438, 4.735], [-0.001, 7.108, 4.731], [-6.153, 3.554, 5.353], [3.074, 3.546, 5.344], [-3.077, 3.548, 5.344], [-1.535, 6.221, 5.383], [-1.535, 0.89, 5.307], [0.0, 3.546, 5.359], [1.537, 6.212, 5.351], [-1.546, 0.931, 7.174], [1.541, 6.204, 7.244], [3.049, 3.517, 7.245], [-3.052, 3.525, 7.248], [-6.146, 3.591, 7.262], [-1.542, 6.217, 7.291], [-0.005, 3.498, 7.283], [3.115, 5.314, 7.784], [-3.088, 5.313, 7.833], [-4.625, 2.651, 7.831], [0.012, 5.3, 7.865], [-0.015, 0.036, 7.862], [-1.554, 2.655, 7.892], [1.544, 2.665, 7.928], [-0.323, 0.86, 9.572], [3.371, 5.409, 9.63], [0.321, 4.865, 9.696], [-3.321, 5.087, 9.703], [-4.611, 2.761, 9.723], [1.745, 2.606, 10.396], [-1.792, 2.853, 10.409], [-1.241, 6.728, 10.846], [1.747, 6.093, 10.954], [3.567, 5.143, 12.413], [0.146, 4.58, 12.448], [0.034, 1.378, 12.47], [-3.01, 4.945, 12.41], [-4.954, 2.581, 12.507], [1.71, 5.894, 14.028], [-2.089, 2.675, 14.005], [2.249, 2.676, 14.023], [-1.477, 6.868, 14.043], [-4.897, 2.488, 15.689], [3.533, 5.192, 15.663], [0.128, 4.554, 15.664], [0.092, 1.421, 15.599], [-2.989, 4.943, 15.718], [1.649, 5.843, 17.309], [-1.428, 6.958, 17.29], [-2.031, 2.624, 17.292], [2.208, 2.661, 17.288]]}, "structure_relaxed_in_r2scan": {"lattice_angstrom": [[6.153, 5.329, 0.0], [-7.692, 2.664, 0.0], [3.17, 1.08, 34.811]], "species": ["Zr", "Al", "Zr", "Zr", "Al", "Fe", "Zr", "Zr", "Zr", "Al", "Al", "Zr", "Zr", "Zr", "Fe", "Si", "Si", "Si", "Si", "Si", "Si", "Si", "C", "C", "C", "C", "C", "C", "C", "Si", "Si", "Si", "Si", "Si", "Si", "Si", "C", "C", "C", "C", "C", "C", "C", "Si", "Si", "Si", "Si", "Si", "Si", "Si", "C", "C", "C", "C", "C", "C", "C", "Si", "Si", "Si", "Si", "Si", "Si", "Si", "C", "C", "C", "C", "C", "C", "C", "Si", "Si", "Si", "Si", "Si", "Si", "Si", "C", "C", "C", "C", "C", "C", "C", "Si", "Si", "Si", "Si", "Si", "Si", "Si", "C", "C", "C", "C", "C", "C", "C", "Si", "Si", "Si", "Si", "Si", "Si", "Si", "C", "C", "C", "C", "C", "C", "C", "Si", "Si", "Si", "Si", "Si", "Si", "Si", "C", "C", "C", "C", "C", "C", "C", "Si", "Si", "Si", "Si", "Si", "Zr", "Zr", "Zr", "Fe", "Zr", "Zr", "Al", "Al", "Zr", "Fe", "Zr", "Zr", "Zr", "Zr", "Zr", "Zr", "Al", "Al", "Fe", "Zr", "Zr", "Zr"], "cartesian_positions_angstrom": [[-1.906, 6.761, -15.893], [-6.151, 3.891, -15.926], [0.35, 4.089, -15.87], [-3.077, 3.388, -15.892], [3.029, 5.66, -15.889], [-1.598, 4.738, -14.308], [3.156, 3.2, -14.286], [-0.908, 1.538, -14.296], [0.788, 6.923, -14.209], [2.977, 5.671, -12.786], [-6.085, 3.993, -12.73], [-1.865, 6.45, -12.599], [0.235, 3.913, -12.584], [-3.09, 3.529, -12.556], [3.081, 3.421, -11.783], [0.05, 7.076, -10.501], [0.004, 1.754, -10.473], [-1.546, 4.462, -10.426], [-3.051, 1.701, -10.43], [-4.65, 4.409, -10.313], [1.604, 4.462, -10.314], [4.563, 4.445, -10.299], [0.011, 3.554, -9.825], [-1.532, 6.234, -9.797], [-3.076, 3.514, -9.816], [-6.174, 3.511, -9.756], [1.554, 6.225, -9.737], [-1.514, 0.888, -9.745], [3.074, 3.518, -9.658], [0.005, 3.551, -7.898], [-1.534, 6.224, -7.888], [-3.076, 3.538, -7.894], [-6.166, 3.537, -7.87], [1.541, 6.223, -7.864], [-1.528, 0.887, -7.863], [3.075, 3.539, -7.814], [-0.001, 5.325, -7.266], [-1.534, 2.667, -7.265], [-4.614, 2.668, -7.25], [-3.064, 5.315, -7.257], [-1.54, 7.984, -7.237], [1.526, 2.653, -7.244], [3.081, 5.329, -7.24], [-4.614, 2.666, -5.352], [-3.07, 5.321, -5.354], [-1.537, 2.667, -5.357], [-0.002, 5.326, -5.358], [0.001, -0.005, -5.347], [1.531, 2.66, -5.349], [3.078, 5.331, -5.347], [-6.153, 3.55, -4.721], [3.078, 3.549, -4.729], [-3.075, 3.55, -4.724], [-1.538, 6.214, -4.724], [-1.536, 0.89, -4.724], [-0.001, 3.553, -4.725], [1.536, 6.216, -4.727], [-6.153, 3.553, -2.831], [3.077, 3.553, -2.831], [-3.077, 3.553, -2.831], [-1.538, 6.217, -2.831], [-1.538, 0.888, -2.831], [0.0, 3.553, -2.831], [1.538, 6.217, -2.831], [0.0, 1.776, -2.204], [1.538, 4.441, -2.204], [-4.615, 4.441, -2.204], [4.615, 4.441, -2.204], [-3.077, 1.776, -2.204], [-1.538, 4.441, -2.204], [0.0, 7.105, -2.204], [0.0, 1.776, -0.317], [1.538, 4.441, -0.317], [-4.615, 4.441, -0.317], [4.615, 4.441, -0.317], [-3.077, 1.776, -0.317], [-1.538, 4.441, -0.317], [0.0, 7.105, -0.317], [-4.615, 2.664, 0.307], [-3.077, 5.329, 0.307], [-1.538, 2.664, 0.307], [0.0, 5.329, 0.307], [0.0, 0.0, 0.307], [1.538, 2.664, 0.307], [3.077, 5.329, 0.307], [-4.615, 2.664, 2.2], [-3.077, 5.329, 2.2], [-1.538, 2.664, 2.2], [0.0, 5.329, 2.2], [0.0, 0.0, 2.2], [1.538, 2.664, 2.2], [3.077, 5.329, 2.2], [0.0, 1.776, 2.831], [1.538, 4.441, 2.831], [-4.615, 4.441, 2.831], [4.615, 4.441, 2.831], [-3.077, 1.776, 2.831], [-1.538, 4.441, 2.831], [0.0, 7.105, 2.831], [0.007, 1.783, 4.716], [1.537, 4.433, 4.729], [-4.614, 4.441, 4.721], [4.617, 4.435, 4.729], [-3.077, 1.779, 4.714], [-1.532, 4.44, 4.738], [0.001, 7.108, 4.735], [-6.153, 3.557, 5.346], [3.076, 3.548, 5.341], [-3.078, 3.55, 5.335], [-1.531, 6.222, 5.384], [-1.533, 0.892, 5.307], [0.002, 3.547, 5.359], [1.542, 6.214, 5.35], [-1.54, 0.932, 7.173], [1.552, 6.208, 7.244], [3.059, 3.521, 7.239], [-3.048, 3.525, 7.233], [-6.134, 3.599, 7.248], [-1.531, 6.217, 7.3], [0.004, 3.504, 7.282], [3.128, 5.313, 7.791], [-3.081, 5.311, 7.826], [-4.624, 2.659, 7.829], [0.023, 5.303, 7.876], [-0.003, 0.043, 7.855], [-1.551, 2.659, 7.884], [1.555, 2.67, 7.928], [-0.299, 0.861, 9.559], [3.339, 5.409, 9.629], [0.358, 4.926, 9.703], [-3.314, 4.96, 9.674], [-4.572, 2.789, 9.707], [1.785, 2.705, 10.433], [-1.813, 2.781, 10.441], [-1.281, 6.72, 10.863], [1.802, 6.152, 10.991], [3.579, 5.132, 12.426], [0.112, 4.603, 12.434], [0.03, 1.395, 12.439], [-3.015, 4.95, 12.433], [-4.976, 2.634, 12.491], [1.67, 5.886, 14.006], [-2.108, 2.636, 13.995], [2.198, 2.684, 13.941], [-1.47, 6.901, 13.994], [-4.908, 2.479, 15.69], [3.517, 5.173, 15.659], [0.116, 4.523, 15.669], [0.073, 1.424, 15.627], [-3.011, 4.954, 15.636], [1.624, 5.844, 17.312], [-1.437, 6.909, 17.245], [-2.09, 2.633, 17.283], [2.235, 2.655, 17.335]]}}], "notes_on_the_results": {"notes": ["the search could add or remove atoms at the chemical potentials given, as if from a reservoir, and the interface energy includes what that gained; had the two crystals been their only source, with pure elements left over, the same cells would give 1.98 J/m², or less if those elements reacted in turn"]}, "run_times": ["structure search with the learned potential PET-MAD (154 atoms): 455 s on 16 vCPUs (Intel Xeon).", "r²SCAN relaxation in our DFT code (154 atoms): 177 s on 16 vCPUs (Intel Xeon).", "r²SCAN single point in our DFT code (154 atoms): 915 s on 16 vCPUs (Intel Xeon)."]}